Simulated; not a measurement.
{"material": "Ni(111) on Y₂SiO₅(−111) (X2 oxyorthosilicate structure)", "family": "metal films on oxides and halides", "design": {"metal": "Ni(111)", "substrate": "Y2SiO5(-111)"}, "interface": "Ni(111) on Y₂SiO₅(−111) (X2 oxyorthosilicate structure)", "metal_structure": "fcc", "model": "A clean film on a clean face, at 0 K. It is strained to a common cell with at least six of its atoms to a layer, and never to a smaller one or a multiple of that, even where the two lattices match, so it usually meets the face at many different sites. The work of adhesion is the work to part them, or twice the metal's surface energy if that is less. The contact angle follows from it by the Young–Dupré equation.", "method": "r²SCAN+rVV10 with PAW at 450 eV, in the DFT code. The learned potential PET-MAD searched for the face's reconstruction and the film's placing, and DFT relaxed the lowest that it found, with the ceramic's lower half held and the film's outer layers rigid. There is no dipole correction. Each material's crystal and surface energy, and an insulator's band edges, were calculated once beforehand, and aren't among this design's timed runs.", "check_against_measurements": {"summary": "The work of adhesion was compared with published wetting, mostly read at second hand (Harding 1970, Ogino 1973, Li 1992, Gladkikh 2015, and others). Nearly all is of liquid drops, whose works were divided by 0.78, the median ratio of the liquids' measured tensions to the calculated surface energies. On 46 pairs, changes were 0.73 J/m² off, against 0.84 for predicting none, but changes of substrate alone were no better than predicting none, and Fe, Co and Ni on silica came out about 1 J/m² too low. So the least change is supported only for a change of metal. A single contact angle, fitted to all pairs, does better, at 0.60. Pairs that reacted in the laboratory were left out, though some are allowed here, such as Ti on MgO. The angle was not scored, and the height and the barrier are unchecked. Three pairs that were found later, on Y₂O₃ and BaTiO₃, were missed by 0.4 to 0.6 J/m², and leave those figures nearly as they are. Only 16 of the listed crystals were compared, so the rest are unchecked, as are films of Sb, Bi and compounds.", "properties": {"work of adhesion": {"bar": "missed, with an error in a change of 0.73 J/m² where at most 0.45 was allowed, and 73% of signs right where 80% were needed", "least_change_taken_as_resolved": "0.8 J/m²"}}, "failed": {"a work of adhesion's change between two substrates": "an error in a change of 0.68 J/m², against a bar of 0.45 and 0.60 for predicting no change"}}, "known_limit": "The work to part is the strained film's, while the metal's surface energy is the unstrained one. The contact angle, the cap on the work of adhesion and any interface energy therefore mix the two, and may be biased where the strain changes the film's area by over 5%, as it does in this cell. The size of that bias wasn't calculated.", "warnings": ["The pair was screened for reactions by a potential with no spin, which can miss this metal's."], "work_of_adhesion_J_per_m2": 1.21, "work_to_part_J_per_m2": 1.21, "work_to_part_before_sides_relax_J_per_m2": 1.72, "work_to_part_by_PET_MAD_J_per_m2": 0.93, "given_back_as_sides_relax_J_per_m2": {"film": 0.17, "ceramic": 0.33}, "contact_angle_degrees": 121, "metal_surface_energy_J_per_m2": 2.47, "ceramic_surface_energy_mean_of_both_faces_J_per_m2": 1.4, "first_layer_above_highest_ceramic_atom_angstrom": 1.75, "first_layer_to_nearest_ceramic_atom": {"Ni–O": {"least_angstrom": 1.91, "mean_angstrom": 2.91, "film_atoms": 16, "film_atoms_near_the_least": 4, "near_means_within_angstrom": 0.35}, "Ni–Y": {"least_angstrom": 2.65, "mean_angstrom": 3.45, "film_atoms": 16, "film_atoms_near_the_least": 4, "near_means_within_angstrom": 0.35}, "Ni–Si": {"least_angstrom": 2.91, "mean_angstrom": 4.3, "film_atoms": 16, "film_atoms_near_the_least": 3, "near_means_within_angstrom": 0.35}}, "in_the_top_angstrom_of_a_cell_of_the_bare_face": "4 O and 2 Y", "area_angstrom2": 75.7, "film_principal_strains": [-0.0266, -0.0655], "angle_as_laid_between_film_shortest_in_plane_bond_and_face_shortest_repeat_degrees": 30.8, "k_mesh": [3, 3, 1], "electron_barrier_with_HSE06_edges_eV": 3.28, "ceramic_HSE06_gap_on_its_mesh_eV": 6.59, "barrier_range_over_the_middle_atoms_eV": 0.7, "barrier_definition": "The bulk's HSE06 conduction edge, lined up on the electrostatic potential at the slab's middle atoms, less the slab's r²SCAN+rVV10 Fermi level. The range is the span of those atoms' line-ups. That span is between single sites of a thin, relaxed slab, and isn't the mean's error. In 173 test designs the innermost atoms alone moved the mean by at most about 0.25 eV.", "bulk_HSE06_and_r2SCAN_edges_seconds_on_16_CPUs": 223, "crystals": ["Y₂SiO₅ is indexed in C2/c, with a = 14.403 Å, b = 6.693 Å, c = 10.373 Å, β = 122.2°, as DFT relaxed it. It started from the Crystallography Open Database's entry 1542007, which PET-MAD relaxed first."], "structure_relaxed_by_PET_MAD": {"cell_angstrom": [[0.085, 7.94, 0.0], [-9.538, 0.0, 0.0], [0.0, 0.0, 29.67]], "elements": ["O", "O", "Y", "O", "O", "Y", "O", "Si", "O", "Y", "Y", "O", "O", "O", "Si", "O", "O", "Si", "O", "O", "O", "Y", "Y", "O", "Si", "O", "Y", "O", "O", "Y", "O", "O", "O", "O", "Y", "O", "O", "Y", "O", "Si", "O", "Y", "Y", "O", "O", "O", "Si", "O", "O", "Si", "O", "O", "O", "Y", "Y", "O", "Si", "O", "Y", "O", "O", "Y", "O", "O", "Ni", "Ni", "Ni", "Ni", "Ni", "Ni", "Ni", "Ni", "Ni", "Ni", "Ni", "Ni", "Ni", "Ni", "Ni", "Ni", "Ni", "Ni", "Ni", "Ni", "Ni", "Ni", "Ni", "Ni", "Ni", "Ni", "Ni", "Ni", "Ni", "Ni", "Ni", "Ni", "Ni", "Ni", "Ni", "Ni", "Ni", "Ni", "Ni", "Ni", "Ni", "Ni", "Ni", "Ni", "Ni", "Ni", "Ni", "Ni", "Ni", "Ni", "Ni", "Ni", "Ni", "Ni", "Ni", "Ni", "Ni", "Ni", "Ni", "Ni", "Ni", "Ni", "Ni", "Ni"], "positions_angstrom": [[-7.999, 5.93, 5.5], [-3.49, 0.671, 5.676], [-0.515, 5.414, 5.823], [-5.55, 6.91, 6.27], [-6.074, 1.439, 6.547], [-7.879, 0.114, 6.346], [-2.186, 4.026, 6.318], [-4.835, 0.364, 6.511], [-0.557, 7.296, 6.732], [-6.557, 5.156, 7.059], [-1.949, 1.122, 7.151], [-9.173, 1.95, 7.126], [-9.205, 4.611, 7.642], [-4.619, 4.204, 7.642], [-2.986, 4.218, 7.715], [-4.214, 0.438, 8.06], [-7.638, 6.921, 8.176], [-8.74, 3.122, 8.179], [-7.147, 3.366, 8.405], [-2.71, 2.829, 8.592], [-2.463, 5.534, 8.537], [-0.366, 6.321, 9.042], [-5.153, 2.339, 9.008], [-1.608, 0.215, 9.237], [-7.025, 7.272, 9.664], [-9.395, 2.911, 9.652], [-3.55, 7.168, 9.814], [-5.685, 6.387, 9.869], [-6.86, 0.904, 9.85], [-1.734, 2.018, 10.497], [-8.217, 6.623, 10.564], [-3.86, 1.212, 10.728], [-5.641, 3.348, 10.954], [-1.24, 5.78, 11.149], [-7.75, 2.482, 11.132], [-2.637, 3.592, 11.889], [-3.77, 6.04, 11.846], [-5.912, 5.296, 11.886], [-0.089, 1.466, 11.996], [-2.427, 5.17, 12.101], [-7.901, 4.253, 12.437], [-4.33, 2.201, 12.661], [-9.098, 6.059, 12.677], [-6.997, 6.924, 13.292], [-6.688, 1.683, 12.96], [-2.362, 1.125, 13.318], [-0.752, 1.301, 13.467], [-1.887, 5.517, 13.628], [-5.333, 4.128, 13.693], [-6.459, 0.358, 13.917], [-4.841, 0.336, 14.051], [-0.275, 7.772, 14.074], [-0.247, 2.493, 14.453], [-7.577, 3.258, 14.534], [-2.855, 7.318, 14.727], [-8.83, 5.103, 14.866], [-4.636, 4.209, 15.186], [-7.283, 0.793, 15.246], [-1.316, 4.185, 15.469], [-3.319, 3.29, 15.071], [-4.271, 5.736, 15.661], [-8.609, 7.081, 15.777], [-5.906, 3.597, 16.034], [-1.408, 6.506, 16.34], [-3.451, 7.733, 18.104], [-2.237, 5.737, 17.945], [-5.827, 7.694, 18.116], [-4.615, 5.769, 17.614], [-3.386, 11.688, 18.086], [-2.235, 9.713, 18.016], [-8.206, 7.725, 18.293], [-7.043, 5.736, 18.09], [-5.791, 11.688, 17.897], [-4.611, 9.696, 18.131], [-10.598, 7.723, 17.853], [-9.398, 5.709, 18.22], [-8.183, 11.677, 18.046], [-7.005, 9.679, 18.068], [-10.544, 11.659, 18.198], [-9.37, 9.702, 17.985], [-3.39, 9.09, 20.133], [-2.214, 7.11, 20.095], [-5.781, 9.089, 20.141], [-4.598, 7.098, 20.109], [-3.425, 5.143, 19.998], [-2.196, 11.066, 20.162], [-8.16, 9.116, 20.164], [-6.973, 7.09, 20.183], [-5.773, 5.125, 19.999], [-4.567, 11.087, 20.118], [-10.541, 9.084, 20.013], [-9.4, 7.104, 20.187], [-8.188, 5.117, 20.152], [-6.923, 11.093, 20.068], [-10.612, 5.113, 20.172], [-9.319, 11.075, 20.143], [-3.363, 10.46, 22.169], [-2.192, 8.475, 22.169], [-5.747, 10.46, 22.169], [-4.576, 8.475, 22.169], [-3.405, 6.49, 22.169], [-2.234, 4.504, 22.169], [-8.132, 10.46, 22.169], [-6.96, 8.475, 22.169], [-5.79, 6.49, 22.169], [-4.619, 4.504, 22.169], [-10.516, 10.46, 22.169], [-9.345, 8.475, 22.169], [-8.174, 6.49, 22.169], [-7.003, 4.504, 22.169], [-10.558, 6.49, 22.169], [-9.387, 4.504, 22.169], [-3.391, 7.813, 24.17], [-2.22, 5.828, 24.17], [-5.775, 7.813, 24.17], [-4.604, 5.828, 24.17], [-3.349, 11.783, 24.17], [-2.178, 9.798, 24.17], [-8.16, 7.813, 24.17], [-6.989, 5.828, 24.17], [-5.733, 11.783, 24.17], [-4.562, 9.798, 24.17], [-10.544, 7.813, 24.17], [-9.373, 5.828, 24.17], [-8.117, 11.783, 24.17], [-6.946, 9.798, 24.17], [-10.502, 11.783, 24.17], [-9.331, 9.798, 24.17]]}, "structure_relaxed_by_DFT": {"cell_angstrom": [[0.085, 7.94, 0.0], [-9.538, 0.0, 0.0], [0.0, 0.0, 29.67]], "elements": ["O", "O", "Y", "O", "O", "Y", "O", "Si", "O", "Y", "Y", "O", "O", "O", "Si", "O", "O", "Si", "O", "O", "O", "Y", "Y", "O", "Si", "O", "Y", "O", "O", "Y", "O", "O", "O", "O", "Y", "O", "O", "Y", "O", "Si", "O", "Y", "Y", "O", "O", "O", "Si", "O", "O", "Si", "O", "O", "O", "Y", "Y", "O", "Si", "O", "Y", "O", "O", "Y", "O", "O", "Ni", "Ni", "Ni", "Ni", "Ni", "Ni", "Ni", "Ni", "Ni", "Ni", "Ni", "Ni", "Ni", "Ni", "Ni", "Ni", "Ni", "Ni", "Ni", "Ni", "Ni", "Ni", "Ni", "Ni", "Ni", "Ni", "Ni", "Ni", "Ni", "Ni", "Ni", "Ni", "Ni", "Ni", "Ni", "Ni", "Ni", "Ni", "Ni", "Ni", "Ni", "Ni", "Ni", "Ni", "Ni", "Ni", "Ni", "Ni", "Ni", "Ni", "Ni", "Ni", "Ni", "Ni", "Ni", "Ni", "Ni", "Ni", "Ni", "Ni", "Ni", "Ni", "Ni", "Ni"], "positions_angstrom": [[-7.999, 5.93, 5.5], [-3.49, 0.671, 5.676], [-0.515, 5.414, 5.823], [-5.55, 6.91, 6.27], [-6.074, 1.439, 6.547], [-7.879, 0.114, 6.346], [-2.186, 4.026, 6.318], [-4.835, 0.364, 6.511], [-0.557, 7.296, 6.732], [-6.557, 5.156, 7.059], [-1.949, 1.122, 7.151], [-9.173, 1.95, 7.126], [-9.205, 4.611, 7.642], [-4.619, 4.204, 7.642], [-2.986, 4.218, 7.715], [-4.214, 0.438, 8.06], [-7.638, 6.921, 8.176], [-8.74, 3.122, 8.179], [-7.147, 3.366, 8.405], [-2.71, 2.829, 8.592], [-2.463, 5.534, 8.537], [-0.366, 6.321, 9.042], [-5.153, 2.339, 9.008], [-1.608, 0.215, 9.237], [-7.025, 7.272, 9.664], [-9.395, 2.911, 9.652], [-3.55, 7.168, 9.814], [-5.685, 6.387, 9.869], [-6.86, 0.904, 9.85], [-1.734, 2.018, 10.497], [-8.217, 6.623, 10.564], [-3.86, 1.212, 10.728], [-5.641, 3.351, 10.935], [-1.242, 5.788, 11.12], [-7.746, 2.485, 11.126], [-2.631, 3.598, 11.866], [-3.781, 6.03, 11.817], [-5.928, 5.296, 11.862], [-0.074, 1.456, 11.979], [-2.43, 5.179, 12.073], [-7.911, 4.259, 12.411], [-4.317, 2.213, 12.666], [-9.103, 6.068, 12.656], [-7.005, 6.92, 13.294], [-6.682, 1.683, 12.941], [-2.353, 1.114, 13.269], [-0.746, 1.3, 13.447], [-1.88, 5.539, 13.588], [-5.374, 4.124, 13.648], [-6.457, 0.36, 13.899], [-4.837, 0.324, 14.02], [-0.274, 7.778, 14.075], [-0.259, 2.511, 14.418], [-7.58, 3.261, 14.509], [-2.84, 7.341, 14.716], [-8.838, 5.095, 14.823], [-4.637, 4.191, 15.112], [-7.282, 0.797, 15.228], [-1.363, 4.209, 15.391], [-3.339, 3.245, 14.929], [-4.198, 5.696, 15.575], [-8.572, 7.051, 15.735], [-5.895, 3.619, 15.999], [-1.384, 6.482, 16.299], [-3.435, 7.734, 18.154], [-2.219, 5.743, 17.965], [-5.801, 7.7, 18.126], [-4.584, 5.786, 17.546], [-3.368, 11.712, 18.115], [-2.22, 9.717, 18.044], [-8.18, 7.73, 18.269], [-7.008, 5.744, 18.14], [-5.757, 11.702, 17.899], [-4.584, 9.707, 18.12], [-10.577, 7.732, 17.849], [-9.381, 5.72, 18.213], [-8.15, 11.686, 18.105], [-6.967, 9.69, 18.083], [-10.522, 11.668, 18.181], [-9.352, 9.708, 18.044], [-3.381, 9.091, 20.155], [-2.212, 7.1, 20.122], [-5.771, 9.09, 20.139], [-4.597, 7.09, 20.124], [-3.43, 5.129, 20.031], [-2.183, 11.07, 20.172], [-8.161, 9.099, 20.179], [-6.972, 7.094, 20.196], [-5.786, 5.118, 20.05], [-4.564, 11.08, 20.125], [-10.542, 9.075, 20.042], [-9.392, 7.098, 20.189], [-8.194, 5.117, 20.174], [-6.933, 11.082, 20.09], [-10.601, 5.113, 20.177], [-9.323, 11.068, 20.169], [-3.37, 10.448, 22.197], [-2.2, 8.463, 22.197], [-5.755, 10.448, 22.197], [-4.584, 8.463, 22.197], [-3.413, 6.478, 22.197], [-2.242, 4.493, 22.197], [-8.139, 10.448, 22.197], [-6.968, 8.463, 22.197], [-5.797, 6.478, 22.197], [-4.626, 4.493, 22.197], [-10.524, 10.448, 22.197], [-9.353, 8.463, 22.197], [-8.182, 6.478, 22.197], [-7.011, 4.493, 22.197], [-10.566, 6.478, 22.197], [-9.395, 4.493, 22.197], [-3.399, 7.802, 24.198], [-2.228, 5.816, 24.198], [-5.783, 7.802, 24.198], [-4.612, 5.816, 24.198], [-3.356, 11.772, 24.198], [-2.186, 9.787, 24.198], [-8.168, 7.802, 24.198], [-6.997, 5.816, 24.198], [-5.741, 11.772, 24.198], [-4.57, 9.787, 24.198], [-10.552, 7.802, 24.198], [-9.381, 5.816, 24.198], [-8.125, 11.772, 24.198], [-6.954, 9.787, 24.198], [-10.51, 11.772, 24.198], [-9.339, 9.787, 24.198]]}, "run_times": ["search of a film's placings with PET-MAD (128 atoms): 121 s on 16 vCPUs (AMD EPYC).", "r²SCAN+rVV10 relaxation of a slab (128 atoms): 354 s on 60 vCPUs (AMD EPYC).", "r²SCAN+rVV10 relaxation of a slab, 4 runs (64 atoms): 52 to 2,678 s each on 16 vCPUs (AMD EPYC, Intel Xeon).", "r²SCAN+rVV10 levels of a slab (128 atoms): 235 s on 60 vCPUs (Intel Xeon)."]}